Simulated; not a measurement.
{"formula": "LaCu4P3", "space_group": "P4/nmm", "property": "pair of antisites", "of": {"defect": "Cu and La on each other's sites", "charge": 0}, "method": {"name": "r²SCAN supercell, relaxed in a fixed cell", "program": "dft", "known_error": "It wasn't checked against measurement; in our tests larger cells changed it by up to 0.52 eV, and may change it by more where the two atoms aren't neighbours or leave their sites."}, "notes": ["Two nearby atoms of unlike elements, from among Cu and La, were exchanged in a supercell of 64 atoms that repeats every 11.0 Å, and all atoms were relaxed in the fixed cell."], "structure": {"origin_choice": 2, "cell": {"a": 5.799, "c": 7.311}, "sites": [["La", "2c", 0.25, 0.25, 0.025], ["Cu", "8j", 0.0228, 0.0228, 0.6725], ["P", "2c", 0.25, 0.25, 0.4703], ["P", "4f", 0.75, 0.25, 0.1562]], "relaxed_in": "r²SCAN", "starting_structure": "a measured one from the Crystallography Open Database"}, "values": {"energy_to_exchange_two_nearby_atoms_eV": 4.79}, "ground_state": {"method": "r²SCAN", "program": "dft", "energy_above_hull_meV_per_atom": 11, "magnetic_order": "none"}, "notes_on_the_results": {"notes": ["The cheapest pair is Cu–La (3.18 Å), whose exchange takes 4.79 eV.", "The mean distance to the atoms that were nearest to each site goes from 2.50 to 2.82 Å with La on Cu's site (3 Cu and 4 P, which end at 2.66 to 2.98 Å) and from 3.15 to 3.25 Å with Cu on La's site (1 La, 7 Cu and 9 P, which end at 2.33 to 4.14 Å). Those atoms are each site's nearest before the swap, and needn't be so afterwards. The distances that shorten by 0.4 Å or more, to under 3.6 Å, are 1 Cu–La from 3.18 to 2.73 Å, 1 Cu–Cu from 3.15 to 2.33 Å, 2 Cu–Cu from 3.15 to 2.52 Å, 2 Cu–P from 3.05 to 2.39 Å, 3 Cu–Cu from 3.16 to 2.70 Å and 1 Cu–P from 3.26 to 2.54 Å. In all, 2 Cu move by 0.6 to 1.1 Å.", "A learned potential (PET-OMat) finds that Cu–La (3.18 Å) goes back, so DFT started that pair from the undistorted crystal. Also relaxed: Cu–La (3.15 Å), 0.07 eV higher."]}, "run_times": {"this_property": ["The learned potential PET-OMat, relaxations of a supercell with an antisite pair (64 atoms, 2 defect positions): 1.7 min on 16 vCPUs (AMD EPYC).", "r²SCAN relaxation in a fixed cell, 3 runs (64 atoms, 16 k-points): from 45 s (5 steps) to 1.8 min (10 steps) on 16 vCPUs (AMD EPYC), summing to 4.2 min.", "r²SCAN single point, 7 runs: from 12 s (16 atoms, 576 k-points) to 3.0 min (64 atoms, 144 k-points) on 16 vCPUs (AMD EPYC), summing to 10 min.", "r²SCAN single point (16 atoms, 64 k-points): 11 s on 4 vCPUs (AMD EPYC).", "Together these used 4.3 vCPU-hours.", "Its runs, timed or not, include those on the perfect crystal."]}}